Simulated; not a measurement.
{"formula": "NaDyCu2F8", "space_group": "I422", "property": "band gap", "method": {"name": "HSE06, without phonons or spin–orbit coupling", "program": "our DFT code", "known_error": "In our tests on 44 magnetic insulators of 3d metals, HSE06 missed the measured gap, mostly an edge of absorption, by 0.7 eV on average, and was usually too wide."}, "notes": ["Whether the gap is direct is judged in the zone of the magnetic cell, which is twice as large as the crystal's primitive cell and folds its bands.", "Real 4f levels can lie within the gap, and absorb light below it.", "Excitations within a partly filled d shell can absorb light far below this gap.", "The remaining notes are on the crystal's structure and ground state.", "Dy is calculated as trivalent, with its 4f electrons held in the core, so their moment and levels are left out. Its PAW file is pslibrary's, regenerated with an added f projector that was set by agreement with VASP.", "r²SCAN can choose the wrong magnetic order, or give one to a crystal that really has none."], "structure": {"cell": {"a": 5.354, "c": 10.226}, "sites": [["Na", "2a", 0, 0, 0], ["Dy", "2b", 0, 0, 0.5], ["Cu", "4d", 0, 0.5, 0.25], ["F", "16k", 0.1696, 0.3105, 0.6215]], "relaxed_in": "r²SCAN", "starting_structure": "a calculated one, made by putting other elements into a structure from the Materials Project or the Crystallography Open Database and relaxing it with the learned potential PET-OMat"}, "values": {"band_gap_eV": 5.61, "gap_type": "indirect", "least_direct_gap_eV": 5.67, "sizes_of_the_largest_moments_within_atomic_spheres_μB": {"Cu": 0.82}}, "ground_state": {"method": "r²SCAN", "program": "our DFT code", "energy_above_hull_meV_per_atom": 0, "band_gap_eV": 2.3, "magnetic_order_without_4f_moments": "antiferromagnetic"}, "run_times": {"this_property": ["Our DFT code, HSE06 single point (24 atoms, 32 k-points, spin-polarised): 3.3 min on 16 vCPUs (Intel Xeon)."]}}